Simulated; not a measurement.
{"material": "amorphous SiO₂/largely crystalline HfO₂ with an oxide layer of 75% Ga and 25% C", "family": "dipole layers between amorphous silica and largely crystalline hafnia", "design": {"dopant": "C", "codopant": "Ga", "share": 75}, "added_cations_1e14_per_cm2": {"C": 1.81, "Ga": 5.44}, "method": "Learned potentials made this structure. NEP89 quenched the two films, and PET-MAD relaxed them, and then, with every mass set to 25 u, melted the middle of the stack at 5000 K, held it at 3200 K for 4.5 ps, cooled it to 1400 K in 9 ps and then to 100 K, and relaxed it. r²SCAN at 500 eV (PAW, Γ point, dipole correction) then relaxed it for up to 12 steps, towards 0.12 eV/Å. Atoms tagged 0 stayed where the potentials put them, and those tagged 2 moved as one body. The undoped stacks' and crystalline oxides' values were calculated beforehand in the DFT code, with the same PAW files. A threshold shift is the vacuum step of a blank, which is the same stack with a layer of HfO₂, less this stack's. In trials with C alone, no chain of bonds joined the silica to the hafnia in 12 of 16 cells. The shift of such a cell is that of two separate faces with the oxide between them, and not of a bonded gate stack. About half of the carbon was free CO₂.", "check_against_measurements": "This method missed its check: for six elements, differences between mean shifts were 0.32 V off, where 0.25 was allowed and predicting no change gives 0.44. That supports a large change's direction, and not its size. The other quantities are unchecked. No measured shift was compared for C. No measured shift was compared for Ga.", "limits": "There is no silicon channel, gate metal or fixed charge, and the layer was put at the interface by hand. The potentials have no explicit long-range electrostatics. PET-MAD's energies favour large dipoles more than r²SCAN's do, so it probably exaggerates differences between layers. The slab's free faces can set its gap. The melt's height is fixed by an assumed volume for each oxide, which the added thickness mostly repeats.", "note": "This is one small glass. Its step scatters from glass to glass by 0.6 to 1.2 V, depending on the layer, so only the mean of many is a prediction. A state's shares are as the DFT code divides it among the atoms, and another division would give other shares.", "zero_of_the_shifts": "The blank only adds HfO₂ to HfO₂, which should shift nothing, yet its vacuum step lies 0.26 ± 0.05 V from that of the stack with no layer, for an unknown cause. So the zero of these shifts is unsure by about that much, and those from the blank were mostly more negative than the measured ones.", "threshold_shift_of_all_cells_V": {"mean": 0.051, "standard_error": 0.082, "cells": 126, "mean_from_the_stack_with_no_layer": 0.314}, "r2SCAN": {"vacuum_step_hafnia_less_silica_eV": -1.24, "slab_gap_eV": 4.337, "highest_filled_state_shares": {"O": 0.93, "Si": 0.0, "Hf": 0.05, "C": 0.0, "Ga": 0.02}, "lowest_empty_state_shares": {"O": 0.4, "Si": 0.0, "Hf": 0.59, "C": 0.0, "Ga": 0.0}, "threshold_shift_V": -0.143, "largest_force_left_eV_per_angstrom": 0.735, "dopants": {"C": {"effective_coordination_number": 2.0, "oxygen_bond_angstrom": 1.162, "share_of_its_oxygens_on_Si": 0.0, "share_of_its_oxygens_on_Hf": 0.25}, "Ga": {"effective_coordination_number": 4.28, "oxygen_bond_angstrom": 1.875, "share_of_its_oxygens_on_Si": 0.32, "share_of_its_oxygens_on_Hf": 0.68}}, "Si_O_Si_bridges": 45, "oxygens_on_one_Si": 6, "O_O_bonds": 0}, "structure_from_the_learned_potentials": {"cell_angstrom": [10.5, 10.5, 29.0], "elements": "O O O O O O O O Si O Si O O O Si O Si O O Si O Si O O Si Si Si O O O Si O O O Si O Si O O O Si O O O O O O O O Si Si Si Si O Si O O O O Si O O Si O Si O Si O O O Si Si Hf O O Hf Hf O O O O Hf O O O O O Hf O Hf O O O O Hf O O Hf O Hf O Hf O O O O O O Hf O O O O Hf Hf Hf O Hf O O Hf O O O Hf O Hf O O O Hf Hf O O Hf O Hf O O O Hf O Hf O O C Ga O Ga Ga O O O O O C O O Ga O O Ga O O Ga", "tags": "001010101101101100101000000111100101010101101000101000101111001110101011212122221212212111121121211212122211222212112122112122122122112111121211111111111111111111111", "positions_angstrom": [[5.346, 7.885, 5.507], [6.791, 5.822, 5.907], [8.597, 10.355, 10.639], [0.037, 2.566, 6.723], [6.001, 6.362, 11.661], [3.437, 4.273, 8.142], [8.571, 5.626, 11.992], [1.665, 0.792, 5.754], [2.8, 9.548, 12.791], [7.164, 1.944, 10.226], [1.586, 2.216, 6.517], [7.215, 4.93, 9.83], [0.591, 9.526, 10.511], [2.336, 8.826, 7.253], [8.157, 0.925, 9.415], [1.62, 3.293, 9.906], [7.77, 0.373, 6.355], [4.191, 5.452, 5.883], [6.663, 3.824, 12.092], [1.474, 7.513, 7.729], [5.205, 1.724, 12.134], [8.383, 5.905, 6.177], [7.542, 0.557, 7.951], [5.347, 9.317, 7.703], [9.937, 8.491, 5.967], [5.214, 8.133, 8.818], [2.143, 9.734, 5.892], [0.397, 4.232, 12.029], [6.138, 8.878, 12.296], [4.378, 8.081, 10.213], [10.174, 0.342, 10.554], [5.153, 6.782, 7.902], [8.458, 3.424, 8.042], [2.595, 2.62, 12.189], [2.932, 2.97, 8.956], [3.224, 0.16, 11.646], [5.375, 6.476, 6.305], [6.849, 10.14, 14.833], [8.534, 5.994, 7.802], [2.37, 8.238, 11.904], [9.028, 3.075, 6.544], [7.651, 1.502, 12.8], [9.849, 4.967, 9.802], [8.937, 9.77, 6.056], [0.24, 6.91, 11.392], [9.098, 7.178, 5.43], [3.725, 9.862, 5.451], [1.899, 6.135, 6.95], [9.801, 1.274, 9.236], [8.52, 4.809, 8.912], [5.838, 7.895, 11.099], [2.922, 4.879, 6.711], [5.168, 9.394, 6.074], [10.449, 7.977, 7.421], [7.771, 0.868, 14.253], [0.84, 8.941, 5.188], [6.652, 8.13, 9.682], [0.28, 1.503, 11.66], [9.251, 0.133, 14.373], [1.191, 2.956, 11.433], [6.382, 10.398, 5.641], [2.355, 1.893, 7.903], [1.246, 8.028, 10.776], [3.966, 2.223, 9.951], [6.673, 2.251, 11.753], [8.192, 1.866, 5.847], [3.745, 1.667, 11.488], [2.261, 3.598, 5.919], [1.693, 7.412, 9.33], [8.988, 4.465, 5.692], [10.045, 5.461, 11.342], [7.102, 5.217, 11.423], [3.929, 2.406, 23.387], [9.305, 0.707, 19.608], [2.64, 4.159, 23.757], [7.471, 6.418, 15.937], [1.264, 4.157, 22.287], [0.141, 9.408, 21.991], [7.921, 5.901, 21.797], [7.916, 9.402, 21.796], [7.1, 9.748, 17.904], [3.926, 9.406, 23.388], [5.97, 7.38, 15.149], [5.394, 5.906, 21.99], [5.08, 7.656, 23.808], [9.709, 5.882, 18.19], [2.667, 9.406, 21.805], [5.521, 3.973, 18.36], [9.343, 4.088, 19.88], [0.404, 7.508, 18.567], [1.508, 0.678, 20.045], [7.885, 7.654, 23.749], [4.617, 5.886, 18.233], [8.514, 5.021, 15.063], [1.263, 7.658, 22.289], [6.557, 4.49, 16.714], [2.635, 0.656, 23.759], [2.995, 9.399, 19.716], [1.561, 7.614, 20.206], [3.931, 5.906, 23.385], [9.564, 9.093, 18.13], [6.515, 4.157, 22.282], [4.058, 7.64, 19.953], [10.326, 7.658, 23.812], [5.082, 4.156, 23.81], [2.637, 7.659, 23.761], [1.537, 4.136, 20.178], [4.321, 2.31, 18.029], [9.174, 9.406, 23.38], [2.671, 5.91, 21.804], [0.144, 2.408, 21.991], [5.39, 9.408, 21.992], [0.933, 7.605, 16.247], [9.176, 2.407, 23.381], [5.498, 7.67, 18.514], [8.247, 2.435, 19.709], [5.077, 0.657, 23.812], [2.79, 2.421, 19.588], [7.884, 0.658, 23.745], [10.324, 0.657, 23.809], [8.606, 9.805, 16.395], [1.39, 2.741, 18.035], [7.887, 4.159, 23.758], [6.737, 7.818, 20.124], [6.507, 0.658, 22.28], [7.918, 2.415, 21.797], [8.2, 9.371, 19.692], [0.147, 5.909, 21.996], [10.329, 4.155, 23.811], [6.778, 0.554, 20.178], [1.261, 0.657, 22.287], [9.176, 5.905, 23.383], [1.677, 5.847, 18.264], [6.872, 2.284, 18.273], [6.51, 7.658, 22.279], [9.35, 7.625, 20.053], [3.024, 5.815, 19.714], [4.03, 4.036, 19.873], [8.694, 8.008, 15.819], [2.669, 2.404, 21.805], [8.274, 5.933, 19.639], [5.392, 2.408, 21.992], [5.524, 0.687, 18.566], [6.791, 4.288, 19.976], [10.306, 0.558, 16.87], [3.666, 3.86, 15.197], [0.324, 4.33, 18.617], [3.912, 9.261, 13.904], [5.666, 8.818, 14.065], [0.346, 0.154, 18.606], [0.735, 2.385, 14.783], [4.364, 3.161, 14.596], [1.622, 9.277, 18.274], [4.036, 0.692, 19.946], [4.509, 9.417, 18.161], [1.192, 7.079, 15.239], [1.453, 10.015, 13.557], [9.46, 3.268, 17.349], [0.404, 0.874, 13.904], [1.445, 6.584, 14.237], [7.758, 1.888, 15.498], [8.085, 3.582, 16.082], [7.232, 6.677, 17.984], [2.993, 4.562, 15.831], [0.328, 2.301, 16.528]]}, "structure_after_r2SCAN": {"cell_angstrom": [10.5, 10.5, 29.0], "elements": "O O O O O O O O Si O Si O O O Si O Si O O Si O Si O O Si Si Si O O O Si O O O Si O Si O O O Si O O O O O O O O Si Si Si Si O Si O O O O Si O O Si O Si O Si O O O Si Si Hf O O Hf Hf O O O O Hf O O O O O Hf O Hf O O O O Hf O O Hf O Hf O Hf O O O O O O Hf O O O O Hf Hf Hf O Hf O O Hf O O O Hf O Hf O O O Hf Hf O O Hf O Hf O O O Hf O Hf O O C Ga O Ga Ga O O O O O C O O Ga O O Ga O O Ga", "tags": "001010101101101100101000000111100101010101101000101000101111001110101011212122221212212111121121211212122211222212112122112122122122112111121211111111111111111111111", "positions_angstrom": [[5.346, 7.885, 5.507], [6.791, 5.822, 5.907], [8.556, 10.415, 10.633], [0.037, 2.566, 6.723], [5.979, 6.409, 11.652], [3.437, 4.273, 8.142], [8.508, 5.528, 11.945], [1.665, 0.792, 5.754], [2.708, 9.548, 12.732], [7.125, 2.017, 10.098], [1.586, 2.216, 6.517], [7.183, 4.973, 9.774], [0.525, 9.498, 10.486], [2.336, 8.826, 7.253], [8.154, 0.969, 9.387], [1.628, 3.301, 9.904], [7.77, 0.373, 6.355], [4.191, 5.452, 5.883], [6.411, 3.866, 11.948], [1.474, 7.513, 7.729], [5.211, 1.6, 12.041], [8.383, 5.905, 6.177], [7.542, 0.557, 7.951], [5.347, 9.317, 7.703], [9.937, 8.491, 5.967], [5.214, 8.133, 8.818], [2.143, 9.734, 5.892], [0.393, 4.222, 12.023], [6.079, 8.89, 12.35], [4.361, 8.11, 10.206], [10.145, 0.338, 10.524], [5.153, 6.782, 7.902], [8.458, 3.424, 8.042], [2.623, 2.606, 12.157], [2.932, 2.97, 8.956], [3.142, 0.135, 11.565], [5.375, 6.476, 6.305], [6.789, 10.421, 14.669], [8.534, 5.994, 7.802], [2.318, 8.202, 11.882], [9.028, 3.075, 6.544], [7.697, 1.706, 12.602], [9.844, 4.918, 9.803], [8.937, 9.77, 6.056], [0.157, 6.894, 11.378], [9.098, 7.178, 5.43], [3.725, 9.862, 5.451], [1.899, 6.135, 6.95], [9.803, 1.277, 9.208], [8.52, 4.809, 8.912], [5.802, 7.944, 11.114], [2.922, 4.879, 6.711], [5.168, 9.394, 6.074], [10.449, 7.977, 7.421], [7.749, 1.101, 14.064], [0.84, 8.941, 5.188], [6.64, 8.165, 9.706], [0.289, 1.5, 11.617], [9.198, 0.309, 14.166], [1.21, 2.964, 11.428], [6.382, 10.398, 5.641], [2.355, 1.893, 7.903], [1.18, 8.0, 10.764], [3.972, 2.207, 9.923], [6.59, 2.305, 11.607], [8.192, 1.866, 5.847], [3.729, 1.619, 11.438], [2.261, 3.598, 5.919], [1.662, 7.391, 9.331], [8.988, 4.465, 5.692], [10.004, 5.423, 11.343], [7.023, 5.232, 11.362], [3.918, 2.673, 23.053], [9.292, 0.957, 19.287], [2.629, 4.426, 23.423], [7.488, 6.682, 15.72], [1.252, 4.425, 21.953], [0.13, 9.675, 21.657], [7.91, 6.168, 21.463], [7.904, 9.67, 21.462], [7.089, 9.999, 17.592], [3.914, 9.673, 23.054], [5.844, 7.832, 15.482], [5.383, 6.174, 21.655], [5.069, 7.923, 23.474], [9.716, 6.142, 17.862], [2.656, 9.673, 21.471], [5.522, 4.235, 18.057], [9.336, 4.3, 19.499], [0.399, 7.769, 18.271], [1.502, 0.956, 19.731], [7.874, 7.922, 23.415], [4.631, 6.121, 17.885], [8.449, 5.32, 14.705], [1.252, 7.926, 21.955], [6.607, 4.752, 16.433], [2.624, 0.923, 23.425], [3.011, 9.666, 19.37], [1.578, 7.86, 19.877], [3.92, 6.173, 23.051], [9.55, 9.326, 17.834], [6.503, 4.424, 21.948], [4.06, 7.918, 19.508], [10.315, 7.926, 23.478], [5.07, 4.424, 23.476], [2.626, 7.926, 23.426], [1.521, 4.41, 19.83], [4.325, 2.581, 17.714], [9.163, 9.673, 23.046], [2.66, 6.177, 21.47], [0.132, 2.675, 21.657], [5.379, 9.675, 21.658], [0.921, 7.89, 15.921], [9.165, 2.674, 23.047], [5.49, 7.943, 18.016], [8.222, 2.658, 19.414], [5.066, 0.924, 23.478], [2.797, 2.691, 19.265], [7.873, 0.926, 23.411], [10.313, 0.924, 23.475], [8.614, 10.018, 16.139], [1.433, 2.978, 17.702], [7.876, 4.426, 23.424], [6.689, 8.11, 19.755], [6.496, 0.925, 21.946], [7.907, 2.682, 21.463], [8.159, 9.591, 19.381], [0.135, 6.176, 21.662], [10.317, 4.422, 23.477], [6.767, 0.82, 19.852], [1.25, 0.925, 21.953], [9.164, 6.172, 23.049], [1.695, 6.121, 17.9], [6.884, 2.546, 17.953], [6.499, 7.925, 21.945], [9.347, 7.861, 19.751], [3.037, 6.096, 19.363], [4.028, 4.307, 19.557], [8.704, 8.238, 15.495], [2.658, 2.671, 21.471], [8.287, 6.163, 19.339], [5.38, 2.675, 21.658], [5.515, 0.953, 18.234], [6.786, 4.544, 19.674], [10.285, 0.824, 16.586], [3.808, 3.401, 15.031], [0.334, 4.585, 18.247], [3.805, 9.345, 13.872], [5.572, 9.066, 14.109], [0.342, 0.432, 18.313], [0.846, 2.472, 14.463], [4.403, 2.486, 14.63], [1.597, 9.548, 17.969], [4.034, 0.963, 19.624], [4.483, 9.728, 17.794], [1.058, 7.118, 15.057], [1.327, 9.984, 13.439], [9.592, 3.619, 16.898], [0.385, 0.939, 13.703], [1.202, 6.354, 14.206], [7.777, 2.172, 15.246], [8.129, 3.873, 15.753], [7.276, 6.917, 17.716], [3.237, 4.325, 15.449], [0.401, 2.53, 16.194]]}, "run_times": ["melt and quench of 2 cells with the learned potential PET-MAD, 64 runs (165 atoms): 2,053 to 5,381 s each on 4 vCPUs (AMD EPYC, Intel Xeon).", "r²SCAN relaxation, 126 runs (165 atoms): 139 to 1,157 s each on 16 vCPUs (AMD EPYC, Intel Xeon).", "HSE06 single point, 4 runs (165 atoms): 400 to 751 s each on 16 vCPUs (AMD EPYC, Intel Xeon)."]}